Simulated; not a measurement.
{"formula": "Ca2IrInC", "space_group": "P4/mmm", "property": "relaxed structure and formation energy", "method": {"name": "r²SCAN", "program": "dft", "known_error": "On alloys and other crystals with few anions or none in our tests, it missed measured formation enthalpies by 0.05 eV per atom and volumes by 1.5% on average. Its competing phases and elements may have used any of our builds. Put on one zero, their energies agreed within 0.13 meV per atom in nine of ten, but about one magnetic run in fifty ended in another state."}, "notes": ["A learned potential took the relaxation's first steps, and DFT finished it. No distortion of lower symmetry was looked for, except any that an order of spins or orbitals brings, so the crystal may be unstable against one.", "The values with spin–orbit coupling rest on a further run, with no atom moved. All the others leave it out.", "The hull is built from a list of measured and predicted phases of these elements, in the same method. Most of those were relaxed by a learned potential and then loosely by DFT, which in a few left the potential's cell as it was.", "In our tests the cohesive energies of 22 transition metals missed by 0.4 eV per atom on average, and a compound carries its elements' errors in proportion.", "The states at the Fermi level are averaged over about 0.1 eV.", "Our list of phases has no other structure of this formula, so none was compared."], "structure": {"cell": {"a": 5.136, "c": 3.871}, "sites": [["Ca", "2e", 0, 0.5, 0.5], ["Ir", "1a", 0, 0, 0], ["In", "1c", 0.5, 0.5, 0], ["C", "1b", 0, 0, 0.5]], "relaxed_in": "r²SCAN", "before_relaxation": {"source": "a calculated one from the Alexandria database", "space_group": "P4/mmm", "cell": {"a": 5.162, "c": 3.905}, "sites": [["Ca", "2e", 0, 0.5, 0.5], ["Ir", "1a", 0, 0, 0], ["In", "1c", 0.5, 0.5, 0], ["C", "1b", 0, 0, 0.5]]}}, "values": {"formation_energy_eV_per_atom": -0.427, "energy_above_hull_meV_per_atom": 47, "cohesive_energy_eV_per_atom": 4.69, "band_gap_eV": 0.0, "states_at_fermi_level_per_eV_per_atom": 0.24, "unenhanced_sommerfeld_coefficient_mJ_per_K2_per_mol_of_atoms": 0.56, "density_g_per_cm3": 6.49, "volume_Å3_per_atom": 20.42, "magnetic_order": "none", "formation_energy_with_spin_orbit_eV_per_atom": -0.427, "band_gap_with_spin_orbit_eV": 0.0, "states_at_fermi_level_with_spin_orbit_per_eV_per_atom": 0.23, "dimensions_of_bonding": 3, "is_polar": false, "nearest_neighbours_Å": {"Ir–C": 1.94, "Ca–C": 2.57, "Ca–In": 3.22}, "neighbours": {"Ca": "2 C at 2.57 Å (180° apart), 4 Ir at 3.22 Å and 4 In at 3.22 Å", "Ir": "2 C at 1.94 Å (180° apart), 8 Ca at 3.22 Å and 4 In at 3.63 Å", "In": "8 Ca at 3.22 Å and 4 Ir at 3.63 Å", "C": "2 Ir at 1.94 Å (180° apart) and 4 Ca at 2.57 Å [CIr₂Ca₄ octahedron]"}, "shortest_distances_of_other_pairs_Å": {"Ca–Ca": 3.63, "Ir–Ir": 3.87, "In–In": 3.87}, "lowest_mixture_of_other_formulas": [{"formula": "Ca2IrC2", "space_group": "P-3m1", "share_of_atoms": 0.5, "formation_energy_eV_per_atom": -0.371, "structure_is_by_analogy": true}, {"formula": "CaIn", "space_group": "I4/mmm", "share_of_atoms": 0.2, "formation_energy_eV_per_atom": -0.586, "structure_is_from": "the Materials Project"}, {"formula": "CaIn2", "space_group": "P6_3/mmc", "share_of_atoms": 0.15, "formation_energy_eV_per_atom": -0.594, "structure_is_from": "the Materials Project"}, {"formula": "CaIr2", "space_group": "P6_3/mmc", "share_of_atoms": 0.15, "formation_energy_eV_per_atom": -0.545, "structure_is_by_analogy": true}], "energy_above_that_mixture_meV_per_atom": 47}, "notes_on_the_results": {"notes": ["The formation energy is relative to fcc Ca, fcc Ir, tetragonal In and graphite.", "No lower state came from starting with parallel or opposed spins."]}, "run_times": {"relaxation_and_ground_state": ["The learned potential PET-MAD, first guess at the structure, which DFT may not use (5 atoms): 10 s on 4 vCPUs (Intel Xeon).", "r²SCAN single point, 11 runs: from 6 s (5 atoms, 300 k-points, light settings) to 27 s (10 atoms, 160 k-points, spin-polarised, light settings) on 4 vCPUs (AMD EPYC), summing to 2.2 min.", "r²SCAN relaxation, 2 runs (5 atoms): 12 s (350 k-points, 5 steps) and 18 s (882 k-points, 4 steps) on 4 vCPUs (AMD EPYC).", "r²SCAN single point with band energies (5 atoms, 432 k-points, bands at 213 k-points): 16 s on 4 vCPUs (AMD EPYC).", "r²SCAN single point with density of states (5 atoms, 250 k-points, 2,000-point k-mesh for the density of states): 12 s on 4 vCPUs (AMD EPYC).", "r²SCAN+SOC single point with density of states (5 atoms, 250 k-points, 2,000-point k-mesh for the density of states): 15 s on 16 vCPUs (AMD EPYC).", "Together these used 17 vCPU-minutes."]}}